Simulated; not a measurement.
{"film": "amorphous SiO₂ of ordinary density, built by bond switching", "guest": "Mo", "charge": "+1", "method": "Plane-wave PAW DFT in our DFT code, at Γ, in fixed periodic cells with one added atom of the guest. Many starts were proposed by a learned potential, and r²SCAN found every structure here, with a cutoff of 330 eV, coarse grids and a held total spin. Energies are single points at those structures, with a free spin and the program's search for lower electronic states, in r²SCAN, r²SCAN+rVV10 and PBEsol at 570 eV, and in HSE06 and DD-PBE0 at 510 eV. (The cutoffs are smooth, and the program's warnings quote their upper ends, 10% higher.) Another method may prefer another site, spin or path than r²SCAN's. DD-PBE0 is PBE0 with 1/ε∞ of exact exchange, here 0.47. A full shell with a wide gap was tested for a magnetic state only in r²SCAN. There is no spin–orbit coupling, and no thermal or zero-point term. A cell's highest filled and lowest empty Kohn–Sham levels are given where they lie at the guest, shifted for its images, which can put them outside the gap.", "cells": "The film is modelled by 5 periodic cells, with no surface, which were chosen from 12 for a low energy and a wide gap. Each was built from chosen groups, with no dangling bond, by Wooten, Winer and Weaire's bond switching on our own rough springs, at a chosen 2.2 g/cm³, so its chemistry is assumed, and a deposited film has more defects. The learned potential PET-MAD-S 1.6 then relaxed each, with or without a brief anneal, and kept whichever of 50 or more local disturbances lowered it, and r²SCAN+rVV10 relaxed it to zero stress. This record uses 2 of them.", "check_against_measurements": "This film and charge haven't been checked. In the method's main check, which it missed, singly charged ions' barriers in SiO₂ and As₂Se₃ were about a quarter too low. Six looser comparisons were from 56% too low to 31% too high, and four disputed or doubtful measurements were missed by factors of 2 to 9.", "known_errors": "Cells' barriers scatter by a median 21% of their mean. A missed chain leaves a barrier too high, and a missed site too low. Searched twice as hard from another seed, 11 barriers under 2.8 eV moved by a mean of 7% (37% at worst). Higher ones are usually too high: 11 moved by a mean of 12% (39% at worst), mostly downwards. The RPA, at r²SCAN's structures, differed from 113 full shells' barriers by a mean of 4%, and VASP's r²SCAN from 14 barriers by 1%. In cells four times as large, 9 barriers at charge +1 moved by a mean of 1.4%, and 3 other saddles weren't found again. Real films have rarer and deeper traps, and other defects, than a few small cells do.", "film_alone": {"atoms_in_a_cell": {"Si": 36, "O": 72}, "density_g_per_cm3": 2.27, "r²SCAN_permittivity_at_Γ_as_a_median_of_three_cells": {"static": 3.81, "optical": 2.13}, "gap_at_Γ_eV": {"r²SCAN": 6.45, "r²SCAN+rVV10": 6.32, "PBEsol": 5.72, "HSE06": 7.55, "DD-PBE0": 10.63}}, "definitions": "A cell's barrier is the highest top on the lowest chain of hops found that takes the guest from its lowest site to a site at least 10 Å away, and counts from the lowest site. The search, in r²SCAN, pulled the guest from the low sites in many directions, ran elastic bands between some of them, converged the saddles that mattered, and relaxed to both sides of each. The other methods were run only at the first site and r²SCAN's one or two highest tops, so they can miss their own highest. It's that atom's own barrier, with no field and no other defect. The charge is the whole cell's, and the barrier has no correction for its images. The film's strain energy is that of its atoms as they stand, with the guest taken away, over the untouched film. Its lasting change compares the last site with the first, each emptied and relaxed. Two of the film's atoms count as bonded up to 0.33 Å over their covalent radii's sum, unless both are Si, Ge, B or P and they share two or more N, O or C neighbours. A bond is listed as broken or made only if their distance also changes by over 0.5 Å, and a metal's contacts with metals, Si or Ge aren't listed.", "this_charge's_mean_energy_over_the_stablest_at_mid-gap_eV": {"r²SCAN": 0.0, "HSE06": 0.0}, "mean_barrier_eV": {"r²SCAN": 0.74, "r²SCAN+rVV10": 0.74, "PBEsol": 0.76, "HSE06": 0.72, "DD-PBE0": 0.66}, "methods_spread_percent_of_r²SCAN's": 14, "methods_agree_on_the_cells'_order": true, "rates": {"about": "log₁₀ of the rate a second of such a move, from each method's mean barrier, with an assumed prefactor of 10¹³ a second, no field, and the film and the charge unchanged. An error of 0.2 eV is 1.5 powers of ten at 400 °C.", "100 °C": {"r²SCAN": 3.0, "r²SCAN+rVV10": 3.0, "PBEsol": 2.7, "HSE06": 3.3, "DD-PBE0": 4.1, "r²SCAN's_slowest_and_fastest_cells": [1.6, 4.5]}, "400 °C": {"r²SCAN": 7.5, "r²SCAN+rVV10": 7.5, "PBEsol": 7.3, "HSE06": 7.6, "DD-PBE0": 8.1, "r²SCAN's_slowest_and_fastest_cells": [6.7, 8.3]}}, "by_cell": {"cell 1": {"search": "257 pulls and 13 bands met 54 sites and 16 converged saddles, in 4,884 force calls, of which the last 3,590 gained little or nothing.", "barrier_eV": {"r²SCAN": 0.63, "r²SCAN+rVV10": 0.66, "PBEsol": 0.66, "HSE06": 0.6, "DD-PBE0": 0.56}, "r²SCAN": {"lowest_site": {"film's_bonds_changed": "none", "neighbours_Å": "O 2.30, O 2.32", "guest's_Bader_charge_e": 0.9, "cell's_moment_μB": 5.0, "guest's_Hirshfeld_moment_μB": 4.6, "highest_filled_level": {"over_the_film's_valence_edge_eV": 1.74, "share_on_the_guest": 0.83}, "lowest_empty_level": {"over_the_film's_valence_edge_eV": 4.91, "share_on_the_guest": 0.43}, "film's_strain_energy_eV": 0.5, "atoms_within_3.6_Å_of_the_guest_xyz": "O -0.24 -1.95 -1.20; O -0.09 2.14 0.88; Si -0.24 3.14 -0.43; O 1.07 2.81 -1.29; Si -1.83 -2.20 -1.67; O -2.81 -1.81 -0.46; O -1.63 2.87 -1.18; O -0.19 1.30 3.27; O 2.25 -2.65 -0.84"}, "highest_top": {"distance_from_the_lowest_site_Å": 5.5, "film's_bonds_changed_since_then": "none", "neighbours_Å": "O 2.27, O 2.59, O 2.62", "guest's_Bader_charge_e": 0.89, "cell's_moment_μB": 5.0, "guest's_Hirshfeld_moment_μB": 4.56, "highest_filled_level": {"over_the_film's_valence_edge_eV": 1.96, "share_on_the_guest": 0.85}, "lowest_empty_level": {"over_the_film's_valence_edge_eV": 4.34, "share_on_the_guest": 0.51}, "film's_strain_energy_eV": 0.46, "atoms_within_3.6_Å_of_the_guest_xyz": "O 1.10 1.94 0.45; O 0.59 -2.36 -0.89; O -1.14 -1.03 -2.12; Si 0.31 -1.76 -2.38; O 1.39 -0.62 -2.72; Si 0.37 2.63 1.80; O 1.46 1.93 -2.17; O 0.05 1.46 2.90; Si 2.10 2.49 -0.79; Si -0.07 -3.59 -0.02"}, "hops": [{"top_eV": 0.62, "neighbours_at_the_top_Å": "O 2.38, O 2.76", "next_site_eV": 0.31, "neighbours_there_Å": "O 2.28, O 2.31", "guest_moves_Å": 4.4, "film's_largest_move_Å": 0.3, "lesser_sites_passed": 2}, {"top_eV": 0.63, "neighbours_at_the_top_Å": "O 2.27, O 2.59, O 2.62", "next_site_eV": 0.3, "neighbours_there_Å": "O 2.26, O 2.29", "guest_moves_Å": 2.1, "film's_largest_move_Å": 0.3}, {"top_eV": 0.59, "neighbours_at_the_top_Å": "O 2.38", "next_site_eV": 0.11, "neighbours_there_Å": "O 2.37, O 2.37", "guest_moves_Å": 3.0, "film's_largest_move_Å": 0.3, "lesser_sites_passed": 2}, {"top_eV": 0.43, "neighbours_at_the_top_Å": "O 2.41, O 2.78, O 2.78", "next_site_eV": 0.18, "neighbours_there_Å": "O 2.26, O 2.29, O 2.68", "guest_moves_Å": 2.3, "film's_largest_move_Å": 0.2}], "film's_bonds_changed_at_the_end": "none", "lasting_change_in_the_film_eV": 0.0}}, "cell 2": {"search": "231 pulls and 7 bands met 50 sites and 15 converged saddles, in 5,009 force calls, of which the last 3,727 gained little or nothing.", "barrier_eV": {"r²SCAN": 0.84, "r²SCAN+rVV10": 0.83, "PBEsol": 0.86, "HSE06": 0.83, "DD-PBE0": 0.75}, "r²SCAN": {"lowest_site": {"film's_bonds_changed": "none", "neighbours_Å": "O 2.30, O 2.31", "guest's_Bader_charge_e": 0.89, "cell's_moment_μB": 5.0, "guest's_Hirshfeld_moment_μB": 4.59, "highest_filled_level": {"over_the_film's_valence_edge_eV": 1.89, "share_on_the_guest": 0.82}, "lowest_empty_level": {"over_the_film's_valence_edge_eV": 4.99, "share_on_the_guest": 0.37}, "film's_strain_energy_eV": 0.48, "atoms_within_3.6_Å_of_the_guest_xyz": "O -2.24 0.24 0.47; O 2.22 -0.23 -0.60; O 1.02 0.39 -2.88; O -1.97 1.78 -1.59; Si 2.30 -0.37 -2.28; Si -2.92 1.59 -0.30; Si -2.96 -0.69 1.68; Si 3.53 -0.41 0.46"}, "highest_top": {"distance_from_the_lowest_site_Å": 5.5, "film's_bonds_changed_since_then": "none", "neighbours_Å": "O 2.29, O 2.31, O 2.46, O 2.56", "guest's_Bader_charge_e": 0.89, "cell's_moment_μB": 5.0, "guest's_Hirshfeld_moment_μB": 4.36, "highest_filled_level": {"over_the_film's_valence_edge_eV": 2.85, "share_on_the_guest": 0.77}, "lowest_empty_level": {"over_the_film's_valence_edge_eV": 4.99, "share_on_the_guest": 0.32}, "film's_strain_energy_eV": 0.51, "atoms_within_3.6_Å_of_the_guest_xyz": "O 0.79 2.08 -0.51; O -0.94 -1.89 -0.94; O 0.92 -2.16 0.72; O -0.28 0.80 -2.42; Si -0.10 2.32 -1.90; Si 0.69 2.73 1.03; O 1.05 1.73 2.22; Si -0.03 -3.05 -0.24; O 1.03 -0.71 2.92; Si 1.77 -1.86 2.07; O -0.88 3.18 1.13"}, "hops": [{"top_eV": 0.38, "neighbours_at_the_top_Å": "O 2.38, O 2.70, O 2.76", "next_site_eV": 0.25, "neighbours_there_Å": "O 2.31, O 2.35", "guest_moves_Å": 2.5, "film's_largest_move_Å": 0.2, "lesser_sites_passed": 1}, {"top_eV": 0.78, "neighbours_at_the_top_Å": "O 2.38", "next_site_eV": 0.36, "neighbours_there_Å": "O 2.28, O 2.33", "guest_moves_Å": 4.6, "film's_largest_move_Å": 0.2, "lesser_sites_passed": 2}, {"top_eV": 0.84, "neighbours_at_the_top_Å": "O 2.29, O 2.31, O 2.46, O 2.56", "next_site_eV": 0.11, "neighbours_there_Å": "O 2.22, O 2.24", "guest_moves_Å": 4.8, "film's_largest_move_Å": 0.1, "lesser_sites_passed": 1}, {"top_eV": 0.52, "neighbours_at_the_top_Å": "O 2.31, O 2.70", "next_site_eV": 0.33, "neighbours_there_Å": "O 2.30, O 2.33", "guest_moves_Å": 1.8, "film's_largest_move_Å": 0.3}, {"top_eV": 0.67, "neighbours_at_the_top_Å": "O 2.36, O 2.73, O 2.73", "next_site_eV": 0.49, "neighbours_there_Å": "O 2.46, O 2.48, O 2.78", "guest_moves_Å": 2.2, "film's_largest_move_Å": 0.4, "lesser_sites_passed": 1}, {"top_eV": 0.7, "neighbours_at_the_top_Å": "O 2.31, O 2.79, O 2.79", "next_site_eV": 0.16, "neighbours_there_Å": "O 2.28, O 2.29", "guest_moves_Å": 3.2, "film's_largest_move_Å": 0.4, "lesser_sites_passed": 1}], "film's_bonds_changed_at_the_end": "none", "lasting_change_in_the_film_eV": 0.0}}}, "run_times": ["further relaxations at one charge, in r²SCAN at the searches' cutoff, in our DFT code (109 atoms): 1,138 s on 16 vCPUs (AMD EPYC).", "a stretch of the search for hops, in r²SCAN at the searches' cutoff, in our DFT code (109 atoms): 7,574 s on 16 vCPUs (Intel Xeon 6975P-C).", "a stretch of the search for hops, in r²SCAN at the searches' cutoff, in our DFT code, 2 runs (109 atoms): 490 to 946 s each on one H100.", "single points in r²SCAN, with the search for lower states, in our DFT code, 6 runs (108 to 109 atoms): 107 to 1,149 s each on 8 vCPUs (AMD EPYC, Intel Xeon).", "single points in r²SCAN, then r²SCAN+rVV10, then PBEsol, with the search for lower states, in our DFT code, 6 runs (109 atoms): 155 to 698 s each on 8 vCPUs (AMD EPYC, Intel Xeon).", "single points in HSE06, then DD-PBE0, with the search for lower states, in our DFT code, 6 runs (109 atoms): 27 to 40 s each on one H100.", "relaxations of the film with the guest taken out, in r²SCAN at the searches' cutoff, in our DFT code, 2 runs (108 atoms): 190 to 312 s each on 4 vCPUs (Intel Xeon).", "further relaxations at one charge, in r²SCAN at the searches' cutoff, in our DFT code (109 atoms): 171 s on one H100."]}